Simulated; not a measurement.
{"formula": "Rh2Pd2Pt", "space_group": "Cmcm", "property": "relaxed structure and formation energy", "method": {"name": "r²SCAN", "program": "dft", "known_error": "On alloys and other crystals with few anions or none in our tests, it missed measured formation enthalpies by 0.05 eV per atom and volumes by 1.5% on average. Its competing phases and elements may have used any of our builds. Put on one zero, their energies agreed within 0.13 meV per atom in nine of ten, but about one magnetic run in fifty ended in another state."}, "notes": ["A learned potential took the relaxation's first steps, and DFT finished it. No distortion of lower symmetry was looked for, except any that an order of spins or orbitals brings, so the crystal may be unstable against one.", "The values with spin–orbit coupling rest on a further run, with no atom moved. All the others leave it out.", "The hull is built from a list of measured and predicted phases of these elements, in the same method. Most of those were relaxed by a learned potential and then loosely by DFT, which in a few left the potential's cell as it was.", "In our tests the cohesive energies of 22 transition metals missed by 0.4 eV per atom on average, and a compound carries its elements' errors in proportion.", "The states at the Fermi level are averaged over about 0.1 eV.", "A label such as Rh1 counts that element's sites, in the structure's order.", "The formation energy is relative to fcc Rh, fcc Pd (ferromagnetic in r²SCAN, unlike the real metal; the moments lower that metal by about 10 meV per Pd atom) and fcc Pt.", "Our list of phases has no other structure of this formula, so none was compared."], "values": {"formation_energy_eV_per_atom": -0.003, "energy_above_hull_meV_per_atom": 17, "cohesive_energy_eV_per_atom": 4.96, "band_gap_eV": 0.0, "states_at_fermi_level_per_eV_per_atom": 1.5, "unenhanced_sommerfeld_coefficient_mJ_per_K2_per_mol_of_atoms": 3.53, "density_g_per_cm3": 14.05, "volume_Å3_per_atom": 14.51, "magnetic_order": "none", "formation_energy_with_spin_orbit_eV_per_atom": -0.01, "band_gap_with_spin_orbit_eV": 0.0, "states_at_fermi_level_with_spin_orbit_per_eV_per_atom": 1.47, "dimensions_of_bonding": 3, "is_polar": false, "nearest_neighbours_Å": {"Rh–Rh": 2.67, "Rh–Pt": 2.69, "Pd–Pd": 2.73}, "neighbours": {"Rh1": "4 Rh (2 at 2.67 and 2 at 2.68 Å), 4 Pt at 2.73 Å and 4 Pd (2 at 2.78 and 2 at 2.79 Å) [cuboctahedron]", "Rh2": "8 Rh (2 at 2.67, 2 at 2.68 and 4 at 2.73 Å) and 4 Pt at 2.69 Å [cuboctahedron]", "Pd1": "8 Pd (4 at 2.73, 2 at 2.79 and 2 at 2.80 Å), 2 Pt at 2.77 Å and 2 Rh at 2.79 Å [cuboctahedron]", "Pd2": "8 Pd (4 at 2.73 and 4 at 2.80 Å), 2 Pt at 2.76 Å and 2 Rh at 2.78 Å [cuboctahedron]", "Pt": "8 Rh (4 at 2.69 and 4 at 2.73 Å) and 4 Pd (2 at 2.76 and 2 at 2.77 Å) [cuboctahedron]"}, "shortest_distances_of_other_pairs_Å": {"Pt–Pt": 3.86}, "lowest_mixture_of_other_formulas": [{"formula": "Pd3Pt", "space_group": "Cmmm", "share_of_atoms": 0.533, "formation_energy_eV_per_atom": -0.026, "structure_is_by_analogy": true}, {"formula": "Rh5Pt", "space_group": "Cmmm", "share_of_atoms": 0.267, "formation_energy_eV_per_atom": -0.017, "structure_is_from": "Alexandria"}, {"formula": "Rh8Pt", "space_group": "I4/mmm", "share_of_atoms": 0.2, "formation_energy_eV_per_atom": -0.012, "structure_is_from": "Alexandria"}], "energy_above_that_mixture_meV_per_atom": 17}, "structure": {"cell": {"a": 3.864, "b": 19.467, "c": 3.858}, "sites": [["Rh", "4c", 0, 0.1548, 0.25], ["Rh", "4c", 0, 0.7502, 0.25], ["Pd", "4c", 0, 0.5517, 0.25], ["Pd", "4c", 0, 0.9479, 0.25], ["Pt", "4c", 0, 0.3465, 0.25]], "relaxed_in": "r²SCAN", "before_relaxation": {"source": "a calculated one from the Alexandria database", "space_group": "Cmcm", "cell": {"a": 3.904, "b": 19.58, "c": 3.908}, "sites": [["Rh", "4c", 0, 0.1542, 0.25], ["Rh", "4c", 0, 0.7501, 0.25], ["Pd", "4c", 0, 0.5518, 0.25], ["Pd", "4c", 0, 0.948, 0.25], ["Pt", "4c", 0, 0.3467, 0.25]]}}, "notes_on_the_results": {"notes": ["No lower state came from starting with parallel or opposed spins. The first, coarse run had moments, which died in the relaxation."]}, "run_times": {"relaxation_and_ground_state": ["The learned potential PET-MAD, first guess at the structure, which DFT may not use (10 atoms): 20 s on 4 vCPUs (AMD EPYC).", "r²SCAN single point, 19 runs (10 atoms): from 14 s (288 k-points, light settings) to 48 s (280 k-points, spin-polarised, light settings) on 4 vCPUs (AMD EPYC), summing to 11 min.", "r²SCAN single point, 2 runs (20 atoms, spin-polarised, light settings): 27 s (140 k-points) and 32 s (144 k-points) on 16 vCPUs (AMD EPYC).", "r²SCAN relaxation, 3 runs (10 atoms): from 16 s (640 k-points, 4 steps) to 31 s (256 k-points, spin-polarised, 5 steps) on 16 vCPUs (AMD EPYC), summing to 74 s.", "r²SCAN single point with band energies (10 atoms, 280 k-points, bands at 270 k-points): 18 s on 16 vCPUs (AMD EPYC).", "r²SCAN single point with density of states (10 atoms, 160 k-points, 1,280-point k-mesh for the density of states): 12 s on 16 vCPUs (AMD EPYC).", "r²SCAN+SOC single point with density of states (10 atoms, 160 k-points, 1,280-point k-mesh for the density of states): 34 s on 16 vCPUs (AMD EPYC).", "Together these used 97 vCPU-minutes."]}}